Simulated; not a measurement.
{"formula": "Pd8Cu2Sb", "space_group": "C2/m", "property": "optical response and colour of a metal", "method": {"name": "r²SCAN", "program": "dft", "known_error": "In our tests on 21 metals, its reflectance near 633 nm missed the measured one by 4 percentage points in the median, but by 19 to 28 in copper, TiN and AuAl₂, and in an earlier test by 38 in VN."}, "notes": ["The spectrum is that of independent particles, without local fields or spin–orbit coupling. The free electrons' damping isn't calculated, but taken as 0.1 eV. The transitions between bands are smeared by 0.1 eV, and their lifetimes, which would smooth peaks and dips, are left out.", "A reflectance is a flat surface's at normal incidence, and the colour is that of its mirror reflection in daylight. They and ε are means over polarisations. The film is free-standing and has that mean ε, and the sunlight is AM1.5G. The sphere is far smaller than the wavelength, and a value for a range is a mean over photon energy.", "The lowest plasmon is taken as the first energy at which ε₁ rises through zero with an ε₂ under 2, or under 5 if that zero is sharp."], "structure": {"cell": {"a": 13.815, "b": 4.025, "c": 6.069, "beta": 105.38}, "sites": [["Pd", "4i", 0.0977, 0, 0.4614], ["Pd", "4i", 0.1817, 0, 0.9192], ["Pd", "4i", 0.3535, 0, 0.7965], ["Pd", "4i", 0.4539, 0, 0.2696], ["Cu", "4i", 0.2743, 0, 0.3601], ["Sb", "2a", 0, 0, 0]], "relaxed_in": "r²SCAN", "starting_structure": "a calculated one from the Alexandria database"}, "values": {"unscreened_plasma_energy_of_free_electrons_eV": 3.96, "least_unscreened_plasma_energy_over_polarisations_eV": 3.47, "polarisation_of_plasmon_and_onset": "in the direction in which the crystal conducts best", "lowest_plasmon_eV": null, "interband_onset_eV": null, "reflectance_percent": {"450 nm": 57, "550 nm": 61, "633 nm": 63, "650 nm": 64}, "permittivity_at_633_nm": {"ε1": -8.7, "ε2": 20}, "interband_ε2": {"0.5 eV": 87, "0.75 eV": 63, "1 eV": 47, "1.25 eV": 35, "1.5 eV": 28, "2 eV": 19, "3 eV": 11, "5 eV": 5.5}, "plasmonic_quality_−ε1/ε2_at_633_nm": 0.44, "colour_CIELAB": {"L*": 82, "a*": 0, "b*": 4, "C*": 4}, "sunlight_absorbed_by_an_opaque_piece_percent": 34, "daylight_through_a_10_nm_film_percent": 24, "width_of_hyperbolic_range_eV": 0.0, "absorption_of_a_small_sphere_in_water_um2_per_um3": {"400 to 700 nm": 18, "700 to 1350 nm": 4.2}, "mean_interband_ε2_from_800_to_2500_nm": 49}, "ground_state": {"method": "r²SCAN", "program": "dft", "energy_above_hull_meV_per_atom": 15, "magnetic_order": "none"}, "notes_on_the_results": {"notes": ["The free electrons' plasma energy is 3.96 eV (4.3 at 48° from a, 4.1 at 32° from c and 3.5 along b). The plasmon is given for light polarised in the direction in which the crystal conducts best. That polarisation's ε₁ first rises through zero at 7.46 eV, but with an ε₂ of 3.2 that is too damped to count as a plasmon. With such a loss a zero counts only if its width is under a fifth of its energy, and this one's width is 7.13 eV. That polarisation has no plasmon up to 24 eV.", "For light polarised in the direction in which the crystal conducts best, the ε₂ of the transitions between bands is already over 1 at 0.3 eV, the lowest energy that is looked at, so no onset is given.", "At 633 nm, depending on the polarisation, the reflectance runs from 62 to 65%, a contrast of 3 points.", "The absorption of a small sphere of it in water has no strong, clear peak between 0.5 and 5 eV, but rises to 78 μm² per μm³ by 5 eV. The sphere's plasmon needs ε₁ near −3.5 and a small ε₂.", "From 7.42 eV to 7.61 eV, ε₁ is negative for one polarisation and positive for another. But to count as hyperbolic it has to be larger in size than ε₂ in both, and no such range is 0.05 eV wide. Within that stretch it comes nearest at 7.51 eV, where ε is −0.08 + 3.3i at 13° from a and 0.08 + 3.2i at 28° from c."]}, "run_times": {"this_property": ["r²SCAN single point with independent-particle optics (11 atoms, 392 k-points, 196-point k-mesh for the optics, 190 bands, k·p interpolation between the k-points): 61 s on 16 vCPUs (AMD EPYC)."]}}